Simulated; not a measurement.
{"step": "NCCN* → 2 CN*", "face": "Rh(211)", "about": "Part of a survey of atoms and small clusters of C, B, Si and P, some with N or O, which a precursor or co-reactant might leave in the thermal atomic layer deposition of Rh on itself. The slab was cut from the crystal at rev-vdW-DF2's lattice (a = 3.811 Å), and is 8.4 Å thick, with its lowest 50% of atoms held. It has (111) terraces three atoms wide, between (100) steps. In rev-vdW-DF2's tests of this slab with Cl, CO and an adatom, a finer k-mesh than the energies' moved an energy of adsorption by up to 0.02 eV (1.3%), a wider cell (where the site was the same) by 0.006 eV (0.4%), and more held layers by 0.03 eV (1.7%), where the percentages are of those energies' mean size. The clean slab has no moment in rev-vdW-DF2, but r²SCAN+rVV10 has a magnetic state that is 2 meV an atom lower, which isn't used.", "method": "Plane-wave PAW DFT in our DFT code. rev-vdW-DF2 made the structures and vibrations, from starts that learned potentials proposed, and r²SCAN+rVV10, optB88-vdW and RPBE are single points on those structures. optB88-vdW is close kin to rev-vdW-DF2, so their agreement shows little, and RPBE has no dispersion, so it binds large fragments too weakly. A star marks what is adsorbed. Each fragment is alone in its cell on a clean face, where a film that grows is crowded and rough. Energies are electronic, with no zero-point energy unless they say so. The slab is Rh72, with its lowest 36 atoms held, in a cell of 1.07 nm² by 22.5 Å, with a dipole correction. Its k-mesh is 2×2 shifted for structures and 3×3 for energies, which are extrapolated from a Gaussian smearing of 0.2 eV. Each energy had a search for lower electronic states. rev-vdW-DF2's also tested for a magnet, and the other methods have spin only where it found one. Wavenumbers are with the slab held still, so by the reduced mass the stretch of a bond to one of its atoms is too low, by up to about half where that atom is much the lighter. Reactants and products are each at their lowest found, and apart, from runs that aren't among those timed here. Atoms count as bonded within 1.22 times the sum of their covalent radii plus 0.1 Å, and hollows of different stacking aren't told apart.", "search": "The learned potential PET-MAD began 18 scans and 40 guesses with the bonds half made, and refined the lowest, which it also tried at 24 other places. Another learned potential climbed from 32 copies of the lowest tops. DFT tried 1 of the lowest paths, and a lower one may exist. Moves between sites and conformers are taken to be faster than the step. One calculator jumped between all these structures, which is the likely cause of any warning on its trajectory's energy.", "known_errors": ["Against 15 barriers of small molecules on Ru, Rh, Ir and NiAl, derived from measurements (three are those of functionals that match molecular beams, one of them RPBE), the mean absolute error was 0.41 eV (46% of the mean size) in rev-vdW-DF2, 0.50 (55%) in r²SCAN+rVV10, 0.35 (39%) in optB88-vdW and 0.16 (18%) in RPBE. On average rev-vdW-DF2 put the 7 from the gas 0.56 eV (77%) too low, the 5 splittings on the surface 0.29 eV (31%) too low and the 3 recombinations 0.28 eV (22%) too high. In rev-vdW-DF2, 29 differences between them of over 0.2 eV (0.87 on average) were 58% off, and 86% had the right sign. So rev-vdW-DF2 missed our pass mark (0.2 eV and 25%, with differences under 50% off and 85% right in sign). RPBE met it. Trends between faces are barely tested. No measured case had a halogen, a precursor or a large ligand, or was on Mo or a silicide.", "No measured case had B, Si, P, a bare cluster or a C–C scission, and the error in an energy of formation grows with each atom.", "A random 162 steps were searched again on PET-MAD alone, about three times as hard and from another seed. In rev-vdW-DF2 its top was over 0.1 eV lower (about 14% of a typical barrier) in 24, and that much higher in 11. Only 10 of the lower ones were converged saddles that lead to the products, and those were at most 0.5 eV lower.", "As a test of the program alone, VASP made r²SCAN+rVV10 single points on the same structures for 1099 steps of smaller fragments without spin. Its barriers differed from our DFT code's by a mean 0.004 eV (0.6% of their mean size), and by at most 0.03."], "outcome": "The top is a saddle that was converged on DFT's forces, with a negative curvature along its mode. DFT relaxations from its two sides gave the structures before and after it. Those could stop at 0.05 eV/Å, so either may be a shelf and no true minimum.", "top_above_the_reactants_eV": {"rev-vdW-DF2": 0.24, "r²SCAN+rVV10": 0.29, "optB88-vdW": 0.26, "RPBE": 0.37, "range": "0.13 eV, 45% of their mean size (0.05 eV without RPBE)"}, "reaction_energy_eV": {"rev-vdW-DF2": -1.85, "r²SCAN+rVV10": -1.99, "optB88-vdW": -1.81, "RPBE": -1.77, "range": "0.22 eV, 12% of their mean size (0.18 eV without RPBE)", "signs": "agree"}, "rates": {"about": "By transition-state theory, at kT/h over the highest in free energy of the top and the two sides, with no tunnelling, diffusion or count of equivalent paths. Where two fragments meet, a constant is per site, and is to be multiplied by both coverages. The adsorbate's atoms vibrate harmonically on a rigid slab, with imaginary modes and those under 50 cm⁻¹ raised to that, which understates the entropy of what is loosely bound.", "°C": [200, 300, 400], "forward": {"rev-vdW-DF2_zero_point_change_to_the_top_eV": -0.05, "rev-vdW-DF2_prefactor_over_the_top_at_300_°C_per_s": "4.3e+12", "log10_rate_constant_per_s": {"rev-vdW-DF2": [10.6, 11.0, 11.3], "r²SCAN+rVV10": [10.1, 10.5, 10.9], "optB88-vdW": [10.4, 10.8, 11.1], "RPBE": [9.2, 9.8, 10.3], "range": [1.4, 1.2, 1.0], "range_without_RPBE": [0.5, 0.5, 0.4]}}, "backward": {"rev-vdW-DF2_zero_point_change_to_the_top_eV": -0.03, "rev-vdW-DF2_prefactor_over_the_top_at_300_°C_per_s": "8.1e+12", "log10_rate_constant_per_s": {"rev-vdW-DF2": [-9.1, -5.3, -2.5], "r²SCAN+rVV10": [-11.1, -6.9, -3.9], "optB88-vdW": [-8.9, -5.1, -2.4], "RPBE": [-9.7, -5.7, -2.9], "range": [2.2, 1.8, 1.5], "range_without_RPBE": [2.2, 1.8, 1.5]}}}, "in_rev-vdW-DF2": {"apart": {"NCCN*": "N to 2 Rh; C to 2 Rh; C to 3 Rh; N to 1 Rh", "CN*": "C to 3 Rh; N to 2 Rh"}, "along_the_path": {"before": {"eV_against_the_top_on_the_structures_mesh": -0.12, "parting_C2–C3_Å": 1.55, "bonded": "N to 2 Rh (×2); C to 2 Rh (×2)"}, "top": {"eV_against_the_top_on_the_structures_mesh": 0.0, "parting_C2–C3_Å": 1.82, "bonded": "N to 2 Rh (×2); C to 2 Rh (×2)"}, "after": {"eV_against_the_top_on_the_structures_mesh": -1.57, "parting_C2–C3_Å": 2.96, "bonded": "N to 2 Rh (×2); C to 3 Rh (×2)"}}, "at_the_top": {"bonds_to_the_slab_Å": {"N1–Rh(s)": [2.03, 2.09], "C2–Rh(s)": [2.06, 2.11], "C3–Rh(s)": [2.06, 2.11], "N4–Rh(s)": [2.03, 2.09]}, "own_bonds_Å": {"N1–C2": 1.3, "C2–C3": 1.82, "C3–N4": 1.3}, "bader_charge_e": -1.27, "bader_charges_e": {"N1": -1.01, "C2": 0.38, "C3": 0.38, "N4": -1.01}, "work_function_eV": {"clean": 5.15, "with_it": 5.37}, "d_band_centre_of_the_bonded_atoms_when_clean_eV": -1.73, "largest_move_of_a_slab_atom_Å": 0.19, "wavenumbers_cm-1": "481i 245 299 305 327 338 409 429 473 587 1190 1243", "structure_Å": "N1 0.00 0.00 0.82; C2 1.08 0.59 0.38; C3 2.48 -0.56 0.38; N4 2.12 -1.73 0.82; Rh(s) -1.88 -0.17 0.07; Rh(s) 0.16 -1.97 0.14; Rh(s) 1.56 -0.25 -1.50; Rh(s) 1.83 2.27 -0.55; Rh(s) 3.98 0.51 -0.55; Rh(s) 2.33 -3.60 0.07"}}, "run_times": ["a search for a fragment's poses with the learned potential PET-MAD (76 atoms): 357 s on 16 vCPUs (AMD EPYC).", "a search for a step's saddles with the learned potential PET-MAD (76 atoms): 1,150 s on 16 vCPUs (Intel Xeon).", "rev-vdW-DF2 search for a saddle and its ends in our DFT code, with the learned potential PET-MAD choosing the steps (76 atoms): 884 s on 16 vCPUs (Intel Xeon).", "rev-vdW-DF2 relaxation of a slab in our DFT code (72 atoms): 34 s on 16 vCPUs (AMD EPYC).", "rev-vdW-DF2 single point on a slab in our DFT code, with a search for lower electronic states, 3 runs (72 to 76 atoms): 15 to 294 s each on 16 vCPUs (AMD EPYC).", "r²SCAN+rVV10 single point on a slab in our DFT code, with a search for lower electronic states, 2 runs (72 to 76 atoms): 136 to 139 s each on 16 vCPUs (AMD EPYC).", "optB88-vdW single point on a slab in our DFT code, with a search for lower electronic states, 2 runs (72 to 76 atoms): 33 to 105 s each on 16 vCPUs (AMD EPYC, Intel Xeon).", "RPBE single point on a slab in our DFT code, with a search for lower electronic states, 2 runs (72 to 76 atoms): 38 to 52 s each on 16 vCPUs (AMD EPYC).", "searches for saddles and their ends with a learned potential, and not DFT (76 atoms): 6 s on one shared H100.", "rev-vdW-DF2 force constants of an adsorbate by finite differences in our DFT code (76 atoms): 356 s on 16 vCPUs (AMD EPYC)."]}